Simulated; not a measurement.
{"formula": "AcS", "space_group": "Fm-3m", "property": "Bader charges", "method": {"name": "r²SCAN+rVV10, with Bader's analysis of the density", "program": "our DFT code", "known_error": "In our tests on over 100 crystals, our DFT code's and VASP's mean charges of an element differed by 0.01 e in the median, and by about 0.3 e at most, in perchlorates, where our DFT code's match a calculation with all the electrons."}, "notes": ["A Bader charge is not an oxidation state: in a salt it's usually smaller, and in an alloy it also counts how the atoms share the space.", "Our own script averages the atoms' charges, and gives any maximum of the density on a bond between two like atoms of a non-metal or metalloid to those atoms.", "Electrons between the atoms, as in an electride, count as an atom's unless the density has a maximum there.", "The values leave out spin–orbit coupling."], "structure": {"cell": {"a": 6.075}, "sites": [["Ac", "4a", 0, 0, 0], ["S", "4b", 0.5, 0.5, 0.5]], "relaxed_in": "r²SCAN+rVV10", "starting_structure": "a calculated one from the Alexandria database"}, "values": {"mean_charges_e": {"Ac": 1.69, "S": -1.69}, "mean_basin_volumes_Å3": {"Ac": 26.5, "S": 29.6}}, "ground_state": {"method": "r²SCAN+rVV10", "program": "our DFT code", "energy_above_hull_meV_per_atom": 0, "magnetic_order": "none"}, "run_times": {"this_property": ["Our DFT code, r²SCAN+rVV10 single point with Bader charges (2 atoms, 16×16×16 k-mesh): 5 s on 4 vCPUs (AMD EPYC)."]}}